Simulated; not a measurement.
{"property": "hyperfine couplings of a paramagnetic defect, as ESR and ENDOR would see them", "host": "4H-SiC", "formula": "SiC", "defect": "Zn on a site of Si", "symbol": "Zn_Si", "charge": 1, "spin_S": "3/2", "lies_on": "the hexagonal site of Si", "method": "Every coupling is calculated by DFT, and not measured, in the plane-wave PAW program VASP 6.6.1 (a patched build), with the tensors as in Szász, Hornos, Marsman and Gali (Phys. Rev. B 88, 075202). Each is under its method's name: the screened hybrid HSE06; DD-PBE0, an unscreened hybrid with a share of 1/ε∞ = 0.151 of exact exchange (with ε∞ from r²SCAN in our DFT code); the meta-GGA r²SCAN; or the GGA PBEsol. With less exact exchange a trapped carrier tends to spread further. The cell has 160 sites, on r²SCAN's lattice from our DFT code, with the Γ point alone, a cutoff of 400 eV and the PAW files C, Si_GW and Zn_GW. The starting structure and the spin came from an earlier search over sites, shapes and spins, in r²SCAN and HSE06 in our DFT code. HSE06 relaxed it at that spin, aiming at forces under 0.05 eV/Å. Each method was then made self-consistent at that one structure and spin, from HSE06's orbitals. To show the one k-point's error, which is probably smaller in the hybrids, PBEsol was also run on a 2×2×2 Monkhorst–Pack mesh. The contact term includes VASP's perturbative term for the core's polarisation at C, which VASP finds with a GGA's potential in every method. It leaves out the frozen core's polarisation at Si and Zn. The calculation is scalar-relativistic, with no spin–orbit coupling, and so has no g shift and no orbital term. It has no vibrations either. Nuclear spins, moments and abundances are from EasySpin's table, after Stone (IAEA INDC(NDS)-0658 and 0650). For Zn the quadrupole moment is from Stone's later table (INDC(NDS)-0833).", "lab_check": "For nuclei other than transition-metal guests' own, the method passed its check against 73 measured couplings of 45 centres: HSE06's median error in a coupling's size was 7%, with 65 within 30%. DD-PBE0's was 7%, r²SCAN's 10% and PBEsol's 19%. HSE06's median error in 16 measured quadrupole couplings' sizes was 8%, and 58 of 71 centres had the point group of their source's model. Signs weren't checked, and many of the measured values were read from abstracts or from others' tables. Another 8 measured centres have no finished calculation.", "known_error": "In tests in HSE06 on a few centres, the largest coupling of the atom with the most spin changed by up to 7% in a cell twice as large (5 centres, in SiC, AlN, Si₃N₄ and HfO₂), by up to 3% with a higher cutoff and finer grids (9 centres), and by under 1% when relaxed further (10). In the first two of those tests, weaker couplings changed by up to 11% and 6%. All of those were at the Γ point. For five more centres in smaller cells of InGaZnO₄, In₂O₃ and ZnO, three of them at a mean-value point, the higher cutoff and finer grids changed none by over 4%. In narrower gaps the spin reaches further, and the errors are larger: for Se⁺ in Si, in PBEsol, 512 sites on a mesh changed the nearest Si's coupling by about 20%, and a weaker one by over a factor of two. Each PAW file was tested on a few small radicals or free ions, against all-electron X2C in PySCF in the same functional, with the coupling's operator by our own code. Each isotope below has VASP's error in a for the worst test with s-like spin, and for the worst with pure p or d spin, whose a comes from polarisation alone, where there was such a test. Those errors are percentages of the all-electron HSE06 value, and a positive one lies on the side away from zero. With p or d spin, much of r²SCAN's and PBEsol's difference from HSE06 in a is this error in the core's treatment, so b and the atoms' spins compare the functionals more fairly. The field gradients weren't tested in that way. Quadrupole couplings of B, Zn, Ga, Ge and In may be somewhat off. Searching 47 defects again, with three times the random moves, found a state that was over 0.1 eV lower at 5 of their 154 stable charges (3%), all in oxides.", "definitions": "Couplings are for H = S·A·I, with the state's whole spin S, and include the sign of the isotope's magnetic moment. The isotropic part a is the contact term. The axial part b is half of the dipolar principal value of largest size, so an axial tensor has a + 2b along its axis and a − b across it. At g = 2, 28.0 MHz splits a line by 1 mT. Vzz is the electric field gradient's principal value of largest size, and η is |Vxx − Vyy|/|Vzz|. In the methods other than HSE06, b and Vzz are from the principal values whose axes lie nearest to HSE06's. An atom's spin is the net spin, in electrons, of all the space that is nearer to it than to any other atom, so a vacancy's is shared among its neighbours. The parts by angular momentum are those within its PAW sphere, which misses much of a diffuse orbital and can take in some of a neighbour's. Places are in Å from the defect's middle. They and the axes are in the Cartesian frame of the primitive cell below. A small v is a vacancy.", "notes": ["Another state, with Sz = 1/2, was relaxed too, and in HSE06 lies 0.18 eV above this one. That one has opposed spins, and so is a mixture of spin states, whose own energies usually lie further apart."], "structure_in_HSE06": {"in_words": "One Zn lies on a 4-fold site of Si, with 4 C at 2.06 to 2.08 Å.", "atoms_as_element_x_y_z_spin": ["Zn 0.00 0.00 0.00 0.23", "C 0.00 -1.94 -0.68 0.43", "C -1.68 0.97 -0.68 0.43", "C 1.69 0.98 -0.68 0.43", "C 0.00 0.00 2.08 0.44"]}, "spin_on_all_atoms_by_element": {"HSE06": {"C": 2.66, "Si": 0.11, "Zn": 0.23}, "DD-PBE0": {"C": 2.63, "Si": 0.15, "Zn": 0.22}, "r²SCAN": {"C": 2.69, "Si": 0.1, "Zn": 0.21}, "PBEsol": {"C": 2.57, "Si": 0.24, "Zn": 0.19}, "PBEsol on the mesh": {"C": 2.52, "Si": 0.25, "Zn": 0.22}}, "isotopes": {"⁶⁷Zn": {"I": "5/2", "γ/2π_MHz/T": 2.669, "Q_barn": 0.122, "natural_abundance_percent": 4.1, "tests_on_radicals": {"with s-like spin": {"all_electron_a_in_HSE06_MHz": 577, "VASP's_error_percent": {"HSE06": -2, "r²SCAN": -1, "PBEsol": 0}}, "VASP's_error_in_b_in_HSE06_percent": 3}}, "¹³C": {"I": "1/2", "γ/2π_MHz/T": 10.708, "natural_abundance_percent": 1.07, "tests_on_radicals": {"with s-like spin": {"all_electron_a_in_HSE06_MHz": 288, "VASP's_error_percent": {"HSE06": 1, "r²SCAN": 9, "PBEsol": 5}}, "with pure p spin": {"all_electron_a_in_HSE06_MHz": 83.2, "VASP's_error_percent": {"HSE06": 5, "r²SCAN": 40, "PBEsol": 19}}, "VASP's_error_in_b_in_HSE06_percent": 3}}, "²⁹Si": {"I": "1/2", "γ/2π_MHz/T": -8.465, "natural_abundance_percent": 4.6832, "tests_on_radicals": {"with s-like spin": {"all_electron_a_in_HSE06_MHz": -416, "VASP's_error_percent": {"HSE06": 1, "r²SCAN": -5, "PBEsol": 2}}, "with pure p spin": {"all_electron_a_in_HSE06_MHz": -145, "VASP's_error_percent": {"HSE06": 3, "r²SCAN": -15, "PBEsol": 8}}, "VASP's_error_in_b_in_HSE06_percent": -1}}}, "about_the_shells": "No symmetry was imposed on the runs. The approximate point group has those of the crystal's operations that keep the nearby atoms within 0.07 Å (0.2 Å in a flexible network, if its bonds match), and the main spins and their couplings within 15%, in HSE06 or on a mesh if one was run. Spins and tensors are averaged over it, since the supercell and its k-point often have less symmetry than the defect. Where they split like nuclei by more than that, the group found is too low. A shell is the nuclei of one element that lie about as far from the defect's middle and whose principal values match within about 5% of the largest, by symmetry or by chance. Its values are their mean, and its place, neighbours and axis are those of one of them. Only the defect's own atoms, those with the most spin and the most strongly coupled are given, and none that lies nearly as close to the defect's image in the next cell. The values are for one frozen structure, whose spin can be gathered on fewer atoms than ESR finds. A real centre that hops or tunnels between like distortions shows their average, and one on another of the host's sites may differ.", "approximate_point_group": "C3v", "shells": [{"nucleus": "⁶⁷Zn", "count": 1, "role": "the defect's own", "place_Å": "0.00 0.00 0.00", "from_the_nearest_atom_with_the_most_spin_Å": 2.06, "neighbours": "4 C at 2.06 to 2.08 Å", "spin_on_each_atom": {"HSE06": 0.228, "DD-PBE0": 0.22, "r²SCAN": 0.211, "PBEsol": 0.195, "PBEsol on the mesh": 0.222}, "spin_in_its_sphere_in_HSE06": {"s": -0.028, "p": 0.178, "d": 0.075}, "isotropic_a_MHz": {"HSE06": -49.2, "DD-PBE0": -37.7, "r²SCAN": -37.2, "PBEsol": -14.8, "PBEsol on the mesh": -16.2}, "axial_b_MHz": {"HSE06": 0.01, "DD-PBE0": -0.09, "r²SCAN": -0.19, "PBEsol": -0.33, "PBEsol on the mesh": 0.06}, "principal_values_in_HSE06_MHz": [-49.2, -49.2, -49.2], "quadrupole_coupling_eQVzz/h_MHz": {"PBEsol": -0.35, "PBEsol on the mesh": 1.79}, "η_in_HSE06": 0.0}, {"nucleus": "¹³C", "count": 4, "role": "the one with the most spin in HSE06", "place_Å": "0.00 0.00 2.08", "neighbours": "3 Si at 1.87 Å and 1 Zn at 2.08 Å", "spin_on_each_atom": {"HSE06": 0.433, "DD-PBE0": 0.394, "r²SCAN": 0.379, "PBEsol": 0.307, "PBEsol on the mesh": 0.337}, "spin_in_its_sphere_in_HSE06": {"s": 0.013, "p": 0.239}, "isotropic_a_MHz": {"HSE06": 11.6, "DD-PBE0": 9.48, "r²SCAN": 18.1, "PBEsol": 6.87, "PBEsol on the mesh": 7.94}, "core's_part_of_a_in_HSE06_MHz": -16.5, "axial_b_MHz": {"HSE06": 12.5, "DD-PBE0": 11.1, "r²SCAN": 10.7, "PBEsol": 7.65, "PBEsol on the mesh": 8.81}, "principal_values_in_HSE06_MHz": [36.5, -1.01, -0.75], "axis_of_b_in_HSE06": "0.00 0.00 1.00"}, {"nucleus": "²⁹Si", "count": 6, "place_Å": "-1.57 -2.69 0.02", "from_the_nearest_atom_with_the_most_spin_Å": 1.87, "neighbours": "4 C at 1.87 to 1.89 Å", "spin_on_each_atom": {"HSE06": 0.007, "DD-PBE0": 0.009, "r²SCAN": 0.006, "PBEsol": 0.013, "PBEsol on the mesh": 0.014}, "spin_in_its_sphere_in_HSE06": {"s": -0.003, "p": -0.002, "d": 0.01}, "isotropic_a_MHz": {"HSE06": 8.41, "DD-PBE0": 7.32, "r²SCAN": 7.39, "PBEsol": 4.59, "PBEsol on the mesh": 3.7}, "axial_b_MHz": {"HSE06": -0.58, "DD-PBE0": -0.58, "r²SCAN": -0.54, "PBEsol": -0.51, "PBEsol on the mesh": -0.51}, "principal_values_in_HSE06_MHz": [9.14, 8.85, 7.25], "axis_of_b_in_HSE06": "0.74 0.66 -0.16"}, {"nucleus": "²⁹Si", "count": 3, "place_Å": "0.00 -1.81 2.54", "from_the_nearest_atom_with_the_most_spin_Å": 1.87, "neighbours": "4 C at 1.87 to 1.89 Å", "spin_on_each_atom": {"HSE06": 0.007, "DD-PBE0": 0.009, "r²SCAN": 0.006, "PBEsol": 0.012, "PBEsol on the mesh": 0.013}, "spin_in_its_sphere_in_HSE06": {"s": -0.002, "p": -0.002, "d": 0.009}, "isotropic_a_MHz": {"HSE06": 7.69, "DD-PBE0": 6.61, "r²SCAN": 6.61, "PBEsol": 4.02, "PBEsol on the mesh": 4.37}, "axial_b_MHz": {"HSE06": -0.53, "DD-PBE0": -0.54, "r²SCAN": -0.49, "PBEsol": -0.49, "PBEsol on the mesh": -0.59}, "principal_values_in_HSE06_MHz": [8.27, 8.17, 6.62], "axis_of_b_in_HSE06": "0.00 0.92 -0.38"}, {"nucleus": "²⁹Si", "count": 3, "place_Å": "0.00 -1.78 -2.55", "from_the_nearest_atom_with_the_most_spin_Å": 1.87, "neighbours": "4 C at 1.87 to 1.88 Å", "spin_on_each_atom": {"HSE06": 0.006, "DD-PBE0": 0.007, "r²SCAN": 0.005, "PBEsol": 0.011, "PBEsol on the mesh": 0.012}, "spin_in_its_sphere_in_HSE06": {"s": -0.002, "p": -0.003, "d": 0.008}, "isotropic_a_MHz": {"HSE06": 6.91, "DD-PBE0": 6.08, "r²SCAN": 6.36, "PBEsol": 4.01, "PBEsol on the mesh": 3.8}, "axial_b_MHz": {"HSE06": -0.43, "DD-PBE0": -0.44, "r²SCAN": -0.4, "PBEsol": -0.38, "PBEsol on the mesh": -0.46}, "principal_values_in_HSE06_MHz": [7.47, 7.22, 6.04], "axis_of_b_in_HSE06": "0.00 0.16 0.99"}, {"nucleus": "¹³C", "count": 6, "place_Å": "4.64 0.89 -0.62", "from_the_nearest_atom_with_the_most_spin_Å": 2.95, "neighbours": "4 Si at 1.88 to 1.89 Å", "spin_on_each_atom": {"HSE06": 0.061, "DD-PBE0": 0.063, "r²SCAN": 0.064, "PBEsol": 0.062, "PBEsol on the mesh": 0.057}, "spin_in_its_sphere_in_HSE06": {"s": 0.002, "p": 0.038}, "isotropic_a_MHz": {"HSE06": 3.01, "DD-PBE0": 2.61, "r²SCAN": 4.43, "PBEsol": 2.11, "PBEsol on the mesh": 3.23}, "core's_part_of_a_in_HSE06_MHz": -2.6, "axial_b_MHz": {"HSE06": 2.23, "DD-PBE0": 2.2, "r²SCAN": 2.21, "PBEsol": 1.92, "PBEsol on the mesh": 1.85}, "principal_values_in_HSE06_MHz": [7.47, 0.88, 0.68], "axis_of_b_in_HSE06": "0.97 0.20 -0.15"}, {"nucleus": "¹³C", "count": 3, "place_Å": "0.00 -1.78 4.43", "from_the_nearest_atom_with_the_most_spin_Å": 2.95, "neighbours": "4 Si at 1.88 to 1.89 Å", "spin_on_each_atom": {"HSE06": 0.047, "DD-PBE0": 0.047, "r²SCAN": 0.048, "PBEsol": 0.044, "PBEsol on the mesh": 0.047}, "spin_in_its_sphere_in_HSE06": {"s": 0.002, "p": 0.028}, "isotropic_a_MHz": {"HSE06": 3.19, "DD-PBE0": 2.7, "r²SCAN": 3.85, "PBEsol": 1.96, "PBEsol on the mesh": 2.32}, "core's_part_of_a_in_HSE06_MHz": -1.9, "axial_b_MHz": {"HSE06": 1.76, "DD-PBE0": 1.73, "r²SCAN": 1.72, "PBEsol": 1.44, "PBEsol on the mesh": 1.6}, "principal_values_in_HSE06_MHz": [6.71, 1.52, 1.34], "axis_of_b_in_HSE06": "0.00 -0.30 0.95"}, {"nucleus": "¹³C", "count": 3, "place_Å": "-3.09 1.78 -3.15", "from_the_nearest_atom_with_the_most_spin_Å": 2.95, "neighbours": "4 Si at 1.88 to 1.90 Å", "spin_on_each_atom": {"HSE06": 0.045, "DD-PBE0": 0.047, "r²SCAN": 0.048, "PBEsol": 0.047, "PBEsol on the mesh": 0.05}, "spin_in_its_sphere_in_HSE06": {"s": 0.002, "p": 0.027}, "isotropic_a_MHz": {"HSE06": 2.79, "DD-PBE0": 2.41, "r²SCAN": 3.65, "PBEsol": 1.92, "PBEsol on the mesh": 2.53}, "core's_part_of_a_in_HSE06_MHz": -1.84, "axial_b_MHz": {"HSE06": 1.65, "DD-PBE0": 1.65, "r²SCAN": 1.66, "PBEsol": 1.43, "PBEsol on the mesh": 1.65}, "principal_values_in_HSE06_MHz": [6.1, 1.18, 1.08], "axis_of_b_in_HSE06": "0.71 -0.41 0.57"}], "zero_field_splitting": {"about": "It's for H = D(Sz² − S(S+1)/3) + E(Sx² − Sy²), and has only the electrons' magnetic dipole interaction, in one spin-polarised determinant. That leaves out spin–orbit coupling, which matters beside heavier atoms, or where two spins share one atom or a diatomic. It isn't corrected for spin contamination, which can change it by tens of per cent. A D or an E under about 150 MHz can be wholly the supercell's, and where E is near D/3, D's sign means little. Unless symmetry makes it zero, a small E beside a large D is rough, and is given only as a bound. It missed its check against 8 measured centres in diamond, SiC and h-BN: HSE06's median error in D's size was 42%, with 6 too large, and PBEsol's was 23%.", "D_MHz": {"HSE06": 72, "DD-PBE0": 84, "r²SCAN": 101, "PBEsol": 97}, "size_of_E_MHz": {"HSE06": 0, "DD-PBE0": 0, "r²SCAN": 0, "PBEsol": 0}}, "agreement_between_methods": {"about": "Each is against HSE06. The overlap is 1 − Σ|s − s′|/Σ(|s| + |s′|) over all atoms, and is 1 where their spins are the same. The counts and the mean are over the shells above that have a principal value of 5 MHz or more in HSE06, and the mean is of the changes' sizes, in the principal value whose axis lies nearest to that of HSE06's largest.", "DD-PBE0": {"overlap_of_the_atoms'_spins": 0.95, "shells_with_the_same_sign_of_a": "8 of 8", "same_strongest_shell": true, "mean_change_in_the_largest_principal_value_percent": 12}, "r²SCAN": {"overlap_of_the_atoms'_spins": 0.92, "shells_with_the_same_sign_of_a": "8 of 8", "same_strongest_shell": false, "mean_change_in_the_largest_principal_value_percent": 13}, "PBEsol": {"overlap_of_the_atoms'_spins": 0.82, "shells_with_the_same_sign_of_a": "8 of 8", "same_strongest_shell": false, "mean_change_in_the_largest_principal_value_percent": 39}}, "host_crystal": {"space_group": "P6_3mc", "primitive_cell_Å": ["3.0779 0.0000 0.0000", "-1.5390 2.6655 0.0000", "0.0000 0.0000 10.0772"], "supercell_matrix": [[0, 4, 0], [2, -1, -1], [-5, -2, 0]], "nearest_image_Å": 12.3}, "run_times": ["a rough start in PBEsol or PBEsol+U, an HSE06 relaxation, and the couplings in HSE06 and then in the three other methods, and in PBEsol on a mesh, in VASP (160 atoms): 4,327 s on 16 vCPUs (AMD EPYC).", "a rough start in PBEsol or PBEsol+U and an HSE06 relaxation of the other state, in VASP (160 atoms): 1,241 s on 16 vCPUs (AMD EPYC)."]}